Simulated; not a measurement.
{"formula": "CaB4O7", "space_group": "Pmn2_1", "property": "infrared spectrum", "method": {"name": "r²SCAN, from the harmonic vibrations at Γ and the Born charges", "program": "dft", "known_error": "In our tests of r²SCAN on 200 measured infrared and Raman lines of 41 crystals, half of the frequencies were within 1.6% and nine in ten within 7%, soft ones worst, but no intensity was compared with a measurement."}, "notes": ["By symmetry, the optical modes are 17A2, seen in Raman spectra alone; and 18A1 + 16B1 + 18B2, seen in both Raman and infrared spectra.", "Only a few kinds of bond are examined in naming a mode's motion, so it may also stretch others.", "The lines are at their harmonic, transverse frequencies. Stability away from Γ wasn't calculated. Intensities are areas, averaged over directions and for a mole of the formula as it's written. A relative one has the largest as 100, and is null where symmetry forbids the line. Brackets give the direction of the field that is absorbed. Only the main shares of the kinetic energy are given.", "The remaining notes are on the crystal's structure and ground state.", "A real form can lie above another if it is made at high pressure or temperature. DFT can also misrank two forms, as r²SCAN puts rutile above anatase, and hcp Co above bcc.", "The gap in r²SCAN is typically 20 to 30% too narrow, by our tests."], "caution": "The crystal's structure or ground state is in some doubt; see the notes after the results.", "values": {"infrared_active_lines": 52, "strongest_line_cm-1": 1034, "its_intensity_km_per_mol": 2028, "total_intensity_km_per_mol": 11709, "highest_polar_longitudinal_frequency_cm-1": 1345, "lines": [{"frequency_cm-1": 110, "symmetry": "A1 (∥ c)", "relative_intensity": 0, "raman_active": true, "kinetic_energy": "Ca 97%"}, {"frequency_cm-1": 129, "symmetry": "B2 (∥ b)", "relative_intensity": 12, "raman_active": true, "kinetic_energy": "Ca 78%, O 17%"}, {"frequency_cm-1": 143, "symmetry": "B2 (∥ b)", "relative_intensity": 0, "raman_active": true, "kinetic_energy": "Ca 95%"}, {"frequency_cm-1": 148, "symmetry": "B1 (∥ a)", "relative_intensity": 0, "raman_active": true, "kinetic_energy": "O 73%, B 25%"}, {"frequency_cm-1": 154, "symmetry": "A2", "relative_intensity": null, "raman_active": true, "kinetic_energy": "O 65%, B 22%"}, {"frequency_cm-1": 164, "symmetry": "A1 (∥ c)", "relative_intensity": 11, "raman_active": true, "kinetic_energy": "Ca 75%, O 20%"}, {"frequency_cm-1": 173, "symmetry": "B1 (∥ a)", "relative_intensity": 13, "raman_active": true, "kinetic_energy": "Ca 75%, O 20%"}, {"frequency_cm-1": 219, "symmetry": "A2", "relative_intensity": null, "raman_active": true, "kinetic_energy": "Ca 83%"}, {"frequency_cm-1": 261, "symmetry": "A2", "relative_intensity": null, "raman_active": true, "kinetic_energy": "O 88%"}, {"frequency_cm-1": 262, "symmetry": "B2 (∥ b)", "relative_intensity": 0, "raman_active": true, "kinetic_energy": "O 95%"}, {"frequency_cm-1": 277, "symmetry": "B1 (∥ a)", "relative_intensity": 0, "raman_active": true, "kinetic_energy": "O 97%"}, {"frequency_cm-1": 283, "symmetry": "A1 (∥ c)", "relative_intensity": 0, "raman_active": true, "kinetic_energy": "O 90%"}, {"frequency_cm-1": 286, "symmetry": "B2 (∥ b)", "relative_intensity": 0, "raman_active": true, "kinetic_energy": "O 77%, B 21%"}, {"frequency_cm-1": 292, "symmetry": "A1 (∥ c)", "relative_intensity": 0, "raman_active": true, "kinetic_energy": "O 83%, B 16%"}, {"frequency_cm-1": 305, "symmetry": "B2 (∥ b)", "relative_intensity": 0, "raman_active": true, "kinetic_energy": "O 81%, B 16%"}, {"frequency_cm-1": 319, "symmetry": "A2", "relative_intensity": null, "raman_active": true, "kinetic_energy": "O 88%"}, {"frequency_cm-1": 367, "symmetry": "A1 (∥ c)", "relative_intensity": 0, "raman_active": true, "kinetic_energy": "O 90%"}, {"frequency_cm-1": 414, "symmetry": "A2", "relative_intensity": null, "raman_active": true, "kinetic_energy": "O 91%"}, {"frequency_cm-1": 443, "symmetry": "A1 (∥ c)", "relative_intensity": 0, "raman_active": true, "kinetic_energy": "O 96%"}, {"frequency_cm-1": 455, "symmetry": "B1 (∥ a)", "relative_intensity": 0, "raman_active": true, "kinetic_energy": "O 79%, B 21%"}, {"frequency_cm-1": 470, "symmetry": "B2 (∥ b)", "relative_intensity": 0, "raman_active": true, "kinetic_energy": "O 89%"}, {"frequency_cm-1": 502, "symmetry": "A1 (∥ c)", "relative_intensity": 0, "raman_active": true, "kinetic_energy": "O 85%"}, {"frequency_cm-1": 504, "symmetry": "A2", "relative_intensity": null, "raman_active": true, "kinetic_energy": "O 62%, B 38%"}, {"frequency_cm-1": 511, "symmetry": "B1 (∥ a)", "relative_intensity": 0, "raman_active": true, "kinetic_energy": "O 94%"}, {"frequency_cm-1": 517, "symmetry": "B2 (∥ b)", "relative_intensity": 2, "raman_active": true, "kinetic_energy": "O 93%"}, {"frequency_cm-1": 542, "symmetry": "A2", "relative_intensity": null, "raman_active": true, "kinetic_energy": "O 71%, B 29%"}, {"frequency_cm-1": 572, "symmetry": "B2 (∥ b)", "relative_intensity": 2, "raman_active": true, "kinetic_energy": "O 94%"}, {"frequency_cm-1": 586, "symmetry": "A1 (∥ c)", "relative_intensity": 0, "raman_active": true, "kinetic_energy": "O 78%, B 22%"}, {"frequency_cm-1": 616, "symmetry": "B1 (∥ a)", "relative_intensity": 0, "raman_active": true, "kinetic_energy": "O 88%"}, {"frequency_cm-1": 622, "symmetry": "A2", "relative_intensity": null, "raman_active": true, "kinetic_energy": "O 71%, B 29%"}, {"frequency_cm-1": 635, "symmetry": "B2 (∥ b)", "relative_intensity": 3, "raman_active": true, "kinetic_energy": "O 88%"}, {"frequency_cm-1": 645, "symmetry": "A1 (∥ c)", "relative_intensity": 2, "raman_active": true, "kinetic_energy": "O 84%, B 16%"}, {"frequency_cm-1": 655, "symmetry": "B1 (∥ a)", "relative_intensity": 12, "raman_active": true, "kinetic_energy": "B 61%, O 39%"}, {"frequency_cm-1": 657, "symmetry": "A1 (∥ c)", "relative_intensity": 9, "raman_active": true, "kinetic_energy": "O 52%, B 48%"}, {"frequency_cm-1": 663, "symmetry": "A2", "relative_intensity": null, "raman_active": true, "kinetic_energy": "B 66%, O 34%", "motion": "stretches B–O"}, {"frequency_cm-1": 670, "symmetry": "B1 (∥ a)", "relative_intensity": 1, "raman_active": true, "kinetic_energy": "O 61%, B 39%"}, {"frequency_cm-1": 731, "symmetry": "A1 (∥ c)", "relative_intensity": 8, "raman_active": true, "kinetic_energy": "B 57%, O 43%", "motion": "stretches B–O"}, {"frequency_cm-1": 741, "symmetry": "A2", "relative_intensity": null, "raman_active": true, "kinetic_energy": "O 62%, B 38%", "motion": "stretches B–O"}, {"frequency_cm-1": 747, "symmetry": "B2 (∥ b)", "relative_intensity": 12, "raman_active": true, "kinetic_energy": "B 58%, O 42%"}, {"frequency_cm-1": 764, "symmetry": "A1 (∥ c)", "relative_intensity": 76, "raman_active": true, "kinetic_energy": "O 53%, B 47%", "motion": "stretches B–O"}, {"frequency_cm-1": 770, "symmetry": "A2", "relative_intensity": null, "raman_active": true, "kinetic_energy": "O 64%, B 36%", "motion": "stretches B–O"}, {"frequency_cm-1": 803, "symmetry": "B1 (∥ a)", "relative_intensity": 0, "raman_active": true, "kinetic_energy": "O 59%, B 41%", "motion": "stretches B–O"}, {"frequency_cm-1": 809, "symmetry": "B2 (∥ b)", "relative_intensity": 50, "raman_active": true, "kinetic_energy": "O 59%, B 41%", "motion": "stretches B–O"}, {"frequency_cm-1": 812, "symmetry": "A2", "relative_intensity": null, "raman_active": true, "kinetic_energy": "O 87%"}, {"frequency_cm-1": 813, "symmetry": "B1 (∥ a)", "relative_intensity": 11, "raman_active": true, "kinetic_energy": "O 82%, B 18%", "motion": "stretches B–O"}, {"frequency_cm-1": 822, "symmetry": "A1 (∥ c)", "relative_intensity": 8, "raman_active": true, "kinetic_energy": "O 90%"}, {"frequency_cm-1": 830, "symmetry": "B2 (∥ b)", "relative_intensity": 7, "raman_active": true, "kinetic_energy": "O 91%", "motion": "stretches B–O"}, {"frequency_cm-1": 899, "symmetry": "B1 (∥ a)", "relative_intensity": 15, "raman_active": true, "kinetic_energy": "O 65%, B 35%", "motion": "stretches B–O"}, {"frequency_cm-1": 901, "symmetry": "A1 (∥ c)", "relative_intensity": 7, "raman_active": true, "kinetic_energy": "O 53%, B 46%", "motion": "stretches B–O"}, {"frequency_cm-1": 908, "symmetry": "B2 (∥ b)", "relative_intensity": 44, "raman_active": true, "kinetic_energy": "O 72%, B 28%", "motion": "stretches B–O"}, {"frequency_cm-1": 936, "symmetry": "A2", "relative_intensity": null, "raman_active": true, "kinetic_energy": "B 57%, O 43%", "motion": "stretches B–O"}, {"frequency_cm-1": 938, "symmetry": "B1 (∥ a)", "relative_intensity": 3, "raman_active": true, "kinetic_energy": "B 64%, O 36%", "motion": "stretches B–O"}, {"frequency_cm-1": 962, "symmetry": "B2 (∥ b)", "relative_intensity": 24, "raman_active": true, "kinetic_energy": "B 69%, O 31%", "motion": "stretches B–O"}, {"frequency_cm-1": 979, "symmetry": "B2 (∥ b)", "relative_intensity": 0, "raman_active": true, "kinetic_energy": "B 70%, O 30%", "motion": "stretches B–O"}, {"frequency_cm-1": 986, "symmetry": "B1 (∥ a)", "relative_intensity": 12, "raman_active": true, "kinetic_energy": "B 73%, O 27%", "motion": "stretches B–O"}, {"frequency_cm-1": 999, "symmetry": "A1 (∥ c)", "relative_intensity": 49, "raman_active": true, "kinetic_energy": "B 59%, O 41%", "motion": "stretches B–O"}, {"frequency_cm-1": 1004, "symmetry": "A2", "relative_intensity": null, "raman_active": true, "kinetic_energy": "B 59%, O 41%", "motion": "stretches B–O"}, {"frequency_cm-1": 1034, "symmetry": "B1 (∥ a)", "relative_intensity": 100, "raman_active": true, "kinetic_energy": "B 53%, O 47%", "motion": "stretches B–O"}, {"frequency_cm-1": 1063, "symmetry": "A1 (∥ c)", "relative_intensity": 0, "raman_active": true, "kinetic_energy": "B 86%", "motion": "stretches B–O"}, {"frequency_cm-1": 1067, "symmetry": "B1 (∥ a)", "relative_intensity": 0, "raman_active": true, "kinetic_energy": "B 60%, O 40%", "motion": "stretches B–O"}, {"frequency_cm-1": 1068, "symmetry": "A2", "relative_intensity": null, "raman_active": true, "kinetic_energy": "B 59%, O 41%", "motion": "stretches B–O"}, {"frequency_cm-1": 1073, "symmetry": "B2 (∥ b)", "relative_intensity": 23, "raman_active": true, "kinetic_energy": "B 64%, O 36%", "motion": "stretches B–O"}, {"frequency_cm-1": 1078, "symmetry": "B2 (∥ b)", "relative_intensity": 9, "raman_active": true, "kinetic_energy": "B 89%", "motion": "stretches B–O"}, {"frequency_cm-1": 1098, "symmetry": "A2", "relative_intensity": null, "raman_active": true, "kinetic_energy": "B 67%, O 33%", "motion": "stretches B–O"}, {"frequency_cm-1": 1110, "symmetry": "A1 (∥ c)", "relative_intensity": 0, "raman_active": true, "kinetic_energy": "B 78%, O 22%", "motion": "stretches B–O"}, {"frequency_cm-1": 1155, "symmetry": "A1 (∥ c)", "relative_intensity": 17, "raman_active": true, "kinetic_energy": "B 55%, O 45%", "motion": "stretches B–O"}, {"frequency_cm-1": 1193, "symmetry": "A2", "relative_intensity": null, "raman_active": true, "kinetic_energy": "B 54%, O 46%", "motion": "stretches B–O"}, {"frequency_cm-1": 1215, "symmetry": "B1 (∥ a)", "relative_intensity": 28, "raman_active": true, "kinetic_energy": "B 64%, O 36%", "motion": "stretches B–O"}, {"frequency_cm-1": 1344, "symmetry": "B2 (∥ b)", "relative_intensity": 0, "raman_active": true, "kinetic_energy": "B 67%, O 33%", "motion": "stretches B–O"}]}, "structure": {"cell": {"a": 10.583, "b": 4.367, "c": 4.192}, "sites": [["Ca", "2a", 0, 0.1955, 0], ["B", "4b", 0.1206, 0.6731, 0.4933], ["B", "4b", 0.2493, 0.8218, 0.0164], ["O", "2a", 0, 0.7831, 0.6033], ["O", "4b", 0.1336, 0.7229, 0.1529], ["O", "4b", 0.1378, 0.3522, 0.5704], ["O", "4b", 0.2251, 0.8629, 0.6571]], "relaxed_in": "r²SCAN", "starting_structure": "a calculated one from the Materials Project"}, "ground_state": {"method": "r²SCAN", "program": "dft", "energy_above_hull_meV_per_atom": 6, "magnetic_order": "none"}, "notes_on_the_results": {"notes": ["The Born charges, as means over directions and each element's atoms, are 2.57 for Ca, 2.49 for B and −1.79 for O. A line's dipole needn't follow from the mean Born charges, since their principal values run from −2.59 to −1.11 for O.", "The remaining notes are on the crystal's structure and ground state.", "The crystal lies 6 meV per atom above another structure of this formula, one from the Materials Project in space group P2_1/c."]}, "run_times": {"this_property": ["r²SCAN DFPT Γ-point phonons, permittivity and Born charges with their ground state (24 atoms, 60 k-points, further k-points of its own for the field's response): 46 s on 16 vCPUs (AMD EPYC)."]}}